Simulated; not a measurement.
{"material": "amorphous La₄₈Hf₂₅Al₁₇Mg₁₀ oxynitride with 29% N", "family": "amorphous high-κ oxides", "design": {"base": "La", "second": "Al", "second_percent": 17, "third": "Hf", "third_percent": 25, "fourth": "Mg", "fourth_percent": 10, "nitrogen": 29}, "nominal_atomic_percent": {"Al": 7.16, "Hf": 10.52, "La": 20.21, "Mg": 4.21, "N": 16.79, "O": 41.11}, "method": "One cell of this glass, which learned potentials quenched from the melt and DFT then relaxed. One cell's values scatter about the glass's. Springs kept the hot anions from pairing. So fast a quench leaves more disorder than a real glass has, and the composition may really crystallise or unmix. VASP then calculated the cells in r²SCAN+rVV10 at one k-point, without spin. A cell counts as relaxed if no force is over 0.15 eV/Å. A learned potential proposes how the ions follow a strain or a field, and directions in which it slides are pinned. That can leave one cell's modulus a fifth too high. The moduli are Voigt's averages, an upper bound. Neighbours are counted within 1.32 times the cation's usual distance to its three nearest anions, and their means are over the cations. The mean bond length averages each kind of bond's median. The formation energy is from the elements' crystals and molecules, whose runs had their own cutoff and k-meshes, with no correction. The electrons' responses are plain r²SCAN's. The spectrum is of independent electrons on a finer mesh, with the empty bands raised by HSE06's shift. Tauc's line is fitted where α is 30,000 to 200,000 per cm, and no gap is given where it ends well below the cells' lowest transitions. The index is at 633 nm, from ε∞ in a finite field, with that spectrum's dispersion.", "check_against_measurements": {"summary": "Against measurements on dense films and bulk glasses of oxides and oxynitrides, this method's mean error, and its root-mean-square error in a change, were: density 1% low and 5% (45 cases); Young's modulus 18% low and 21% (29 cases); index 1% high and 3% (34 cases); dielectric constant κ 3% low and 37% (76 cases); Tauc gap 13% low and 23% (31 cases, and 1 with no value). Over amorphous materials of all sorts, they were 1% high and 2% for 50 bond lengths, and 1% high and 13% for 53 coordination numbers. No formation energy or thermal conductivity was compared.", "properties": {"density": {"bar": "met", "least_change_taken_as_resolved": "12%"}, "Young's modulus": {"bar": "missed, with an error in a change of 21% (23% among films), against a bar of 11% and 64% for predicting no change", "least_change_taken_as_resolved": "26%"}, "refractive index": {"bar": "missed, with an error in a change of 4.1% among films, against a bar of 3.5% and 19% for predicting no change", "least_change_taken_as_resolved": "7%"}, "dielectric constant κ": {"bar": "missed, with an error in a change of 37% (45% among films), against a bar of 15% and 90% for predicting no change", "least_change_taken_as_resolved": "57%"}, "Tauc gap": {"bar": "missed, with an error in a change of 23%, against a bar of 9% and 39% for predicting no change", "least_change_taken_as_resolved": "26%"}, "mean bond length": {"bar": "missed, with an error in a change of 2.7% among films, against a bar of 2% and 22% for predicting no change", "least_change_taken_as_resolved": "4%"}, "mean coordination number": {"bar": "missed, with an error in a change of 13% (15% among films), against a bar of 10% and 69% for predicting no change", "least_change_taken_as_resolved": "17%"}}}, "known_limit": "In the comparison with measurements, five of nine films with much La or Zr had a calculated κ of 1.6 to 1.8 times the measured one, though two of LaLuO₃ had a third too little. So a rise in κ that comes from adding either may not be real.", "atoms_in_the_cell": {"Al": 7, "Hf": 11, "La": 20, "Mg": 5, "N": 17, "O": 42}, "density_g_per_cm3": 6.536, "youngs_modulus_gpa": 93.662, "mean_coordination": 5.674, "mean_bond_length_angstrom": 2.292, "formation_energy_ev_per_atom": -2.903, "static_dielectric_constant": 22.812, "refractive_index": 2.199, "tauc_gap_ev": 3.569, "bulk_modulus_gpa": 83.68, "shear_modulus_gpa": 35.655, "electronic_dielectric_constant": 4.604, "hse06_gap_between_levels_at_gamma_ev": 3.513, "failures": [], "structure_from_the_learned_potential": {"cubic_cell_side_angstrom": 11.481, "positions_angstrom": {"Al": [[5.675, 1.906, 6.329], [4.242, 4.552, 5.001], [9.804, 10.821, 9.859], [6.02, 5.928, 2.946], [6.585, 10.991, 10.295], [6.624, 4.32, 8.352], [5.54, 9.006, 5.068]], "Hf": [[4.138, 9.799, 7.618], [4.442, 9.638, 0.16], [6.805, 6.433, 5.599], [8.418, 0.061, 4.739], [10.24, 6.283, 5.218], [11.196, 11.444, 6.86], [9.352, 5.89, 1.694], [7.967, 8.649, 3.503], [2.915, 7.391, 10.289], [6.097, 5.97, 11.121], [1.172, 10.036, 9.722]], "La": [[1.771, 5.677, 3.64], [8.296, 1.344, 8.118], [0.219, 2.339, 10.141], [0.898, 8.114, 7.142], [7.293, 2.881, 3.422], [8.035, 2.687, 11.444], [3.452, 4.466, 8.01], [3.175, 4.607, 0.659], [10.975, 3.184, 3.184], [8.232, 8.613, 11.276], [0.268, 3.562, 6.857], [0.545, 8.367, 1.208], [5.688, 11.413, 2.415], [3.602, 0.996, 9.411], [9.961, 0.062, 1.609], [9.31, 5.766, 8.894], [2.201, 9.971, 3.978], [8.674, 8.991, 7.294], [2.075, 0.991, 1.295], [2.746, 1.43, 5.794]], "Mg": [[5.036, 2.177, 0.203], [5.811, 7.104, 8.352], [4.106, 7.704, 2.46], [3.768, 2.769, 3.197], [0.525, 5.901, 10.369]], "N": [[2.427, 9.202, 11.198], [6.532, 10.043, 0.452], [4.326, 5.16, 3.166], [3.885, 9.476, 5.633], [10.785, 5.745, 3.1], [9.252, 11.168, 6.466], [7.352, 6.991, 9.867], [10.932, 10.215, 8.526], [3.076, 2.633, 11.07], [4.542, 7.225, 0.181], [8.55, 7.506, 5.009], [10.208, 7.155, 7.226], [2.539, 4.059, 5.584], [6.792, 10.238, 4.42], [2.369, 10.509, 8.166], [5.94, 7.61, 3.799], [8.077, 10.474, 9.323]], "O": [[8.93, 3.894, 1.892], [6.249, 8.224, 6.685], [3.158, 0.819, 3.53], [7.741, 1.154, 1.672], [11.255, 1.974, 1.162], [5.303, 2.256, 2.159], [1.348, 0.383, 10.485], [4.167, 9.627, 2.165], [7.078, 5.076, 4.113], [5.063, 10.337, 9.544], [7.279, 1.605, 5.71], [4.923, 2.808, 4.965], [7.397, 5.569, 7.335], [4.736, 0.563, 7.021], [0.716, 10.584, 2.126], [10.422, 9.887, 11.268], [3.928, 7.892, 8.53], [8.055, 3.616, 9.124], [2.18, 7.863, 2.947], [1.981, 3.382, 2.43], [10.163, 6.14, 11.365], [9.297, 10.236, 3.452], [0.94, 7.769, 9.518], [4.968, 5.593, 6.205], [2.202, 2.418, 8.058], [9.36, 1.585, 3.746], [2.467, 5.461, 9.776], [0.595, 10.008, 5.75], [0.5, 1.52, 5.625], [10.618, 1.747, 7.977], [5.372, 5.295, 9.171], [4.179, 0.194, 0.361], [7.097, 6.104, 1.492], [9.628, 1.051, 10.441], [5.698, 3.007, 7.692], [6.36, 1.286, 10.328], [9.077, 7.941, 1.928], [10.062, 4.333, 5.509], [11.324, 4.473, 9.158], [5.949, 3.982, 0.033], [0.735, 6.594, 5.444], [1.602, 6.415, 0.486]]}}, "structure_relaxed_by_dft": {"cubic_cell_side_angstrom": 11.484, "positions_angstrom": {"Al": [[5.684, 1.891, 6.313], [4.246, 4.545, 5.018], [9.815, 10.813, 9.829], [6.012, 5.935, 2.965], [6.601, 10.983, 10.299], [6.645, 4.319, 8.359], [5.52, 9.019, 5.068]], "Hf": [[4.164, 9.792, 7.613], [4.452, 9.618, 0.159], [6.778, 6.438, 5.616], [8.412, 0.075, 4.724], [10.222, 6.292, 5.228], [11.173, 0.016, 6.834], [9.361, 5.907, 1.707], [7.945, 8.651, 3.493], [2.921, 7.379, 10.285], [6.113, 5.966, 11.149], [1.182, 10.047, 9.722]], "La": [[1.767, 5.685, 3.674], [8.276, 1.365, 8.126], [0.239, 2.325, 10.084], [0.854, 8.167, 7.144], [7.259, 2.893, 3.382], [8.106, 2.685, 11.428], [3.478, 4.407, 8.05], [3.178, 4.595, 0.675], [10.976, 3.153, 3.179], [8.261, 8.619, 11.28], [0.282, 3.617, 6.837], [0.545, 8.357, 1.187], [5.689, 11.406, 2.403], [3.637, 0.971, 9.424], [9.977, 0.035, 1.594], [9.322, 5.787, 8.903], [2.19, 9.982, 3.976], [8.619, 9.016, 7.264], [2.092, 0.987, 1.287], [2.737, 1.423, 5.826]], "Mg": [[5.094, 2.18, 0.207], [5.812, 7.076, 8.368], [4.096, 7.696, 2.456], [3.73, 2.76, 3.235], [0.524, 5.914, 10.36]], "N": [[2.432, 9.197, 11.204], [6.546, 10.031, 0.464], [4.312, 5.173, 3.19], [3.866, 9.494, 5.625], [10.795, 5.758, 3.127], [9.226, 11.194, 6.471], [7.362, 6.988, 9.908], [10.957, 10.26, 8.497], [3.13, 2.657, 11.043], [4.541, 7.217, 0.193], [8.528, 7.512, 5.0], [10.175, 7.19, 7.229], [2.535, 4.022, 5.589], [6.8, 10.236, 4.446], [2.396, 10.495, 8.17], [5.93, 7.613, 3.824], [8.082, 10.453, 9.317]], "O": [[8.934, 3.916, 1.878], [6.216, 8.225, 6.695], [3.104, 0.808, 3.547], [7.721, 1.18, 1.648], [11.247, 1.963, 1.154], [5.244, 2.236, 2.176], [1.387, 0.39, 10.488], [4.174, 9.622, 2.165], [7.048, 5.066, 4.139], [5.083, 10.321, 9.553], [7.265, 1.598, 5.644], [4.906, 2.798, 4.982], [7.376, 5.615, 7.372], [4.771, 0.542, 7.03], [0.707, 10.595, 2.109], [10.457, 9.884, 11.234], [3.951, 7.887, 8.552], [8.087, 3.642, 9.123], [2.168, 7.858, 2.956], [1.974, 3.377, 2.416], [10.185, 6.172, 11.389], [9.268, 10.24, 3.426], [0.943, 7.795, 9.524], [4.963, 5.574, 6.235], [2.17, 2.393, 8.076], [9.361, 1.587, 3.715], [2.449, 5.467, 9.718], [0.583, 10.056, 5.734], [0.49, 1.57, 5.595], [10.611, 1.771, 7.953], [5.394, 5.256, 9.216], [4.2, 0.188, 0.357], [7.105, 6.14, 1.525], [9.634, 1.031, 10.413], [5.766, 2.981, 7.682], [6.395, 1.275, 10.308], [9.093, 7.959, 1.927], [10.012, 4.371, 5.577], [11.308, 4.477, 9.168], [6.043, 3.969, 0.087], [0.729, 6.524, 5.523], [1.625, 6.409, 0.46]]}}, "run_times": ["melt and quench on the learned potential PET-MAD-S 1.6 (with VASP's single points, to correct its pressure), 6 runs (100 to 102 atoms): 5,078 to 5,524 s each on 4 vCPUs (AMD EPYC).", "r²SCAN+rVV10 relaxation in VASP, 6 runs (100 to 102 atoms): 808 to 2,258 s each on 16 vCPUs (AMD EPYC, Intel Xeon).", "r²SCAN response to a field in VASP, 4 runs (100 to 102 atoms): 1,491 to 4,678 s each on 16 vCPUs (AMD EPYC, Intel Xeon).", "r²SCAN+rVV10 force constants in VASP, 4 runs (100 to 102 atoms): 1,178 to 2,326 s each on 16 vCPUs (AMD EPYC, Intel Xeon).", "r²SCAN+rVV10 elastic constants in VASP, 6 runs (100 to 102 atoms): 1,393 to 5,029 s each on 16 vCPUs (AMD EPYC, Intel Xeon).", "HSE06 levels in VASP, 4 runs (100 to 102 atoms): 278 to 538 s each on 16 vCPUs (AMD EPYC, Intel Xeon).", "r²SCAN optical spectrum in VASP, 4 runs (100 to 102 atoms): 1,055 to 1,469 s each on 16 vCPUs (AMD EPYC, Intel Xeon)."]}